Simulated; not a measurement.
{"formula": "Zr3Te", "space_group": "P4_2/n", "property": "electric field gradients and quadrupole couplings", "method": {"name": "r²SCAN", "program": "dft", "known_error": "In our tests on 74 crystals, 83 quadrupole couplings of various elements lay typically 10% from the measured ones, and within 25% four times in five, though small ones can be far off."}, "notes": ["The gradients are for atoms at rest. Vzz is the tensor's principal value of largest size. A coupling is the size of eQVzz/h, for the isotope's tabulated quadrupole moment Q (Stone, IAEA, INDC(NDS)-0833, 2021). A site's number counts its element's sites in the structure's order.", "Spin–orbit coupling is left out, which can move the gradients at and beside Te. In our tests it moved some heavy elements' by next to nothing, and Bi's in Bi₂Se₃ by over half."], "caution": "Some of these results are doubtful; see the notes after them.", "structure": {"origin_choice": 2, "cell": {"a": 11.282, "c": 5.756}, "sites": [["Zr", "8g", 0.0354, 0.5643, 0.238], ["Zr", "8g", 0.1038, 0.2268, 0.0415], ["Zr", "8g", 0.1495, 0.6671, 0.7056], ["Te", "8g", 0.0454, 0.2144, 0.5423]], "relaxed_in": "r²SCAN", "starting_structure": "a calculated one from the Alexandria database"}, "values": {"sites": {"Zr1": {"Vzz_1e21_V_per_m2": -5.87, "asymmetry": 0.69, "Vzz_axis": "at 67° to its shortest bond (to Te)", "isotope": "91Zr", "quadrupole_coupling_size_MHz": 25.0, "highest_NQR_line_MHz": 6.96}, "Zr2": {"Vzz_1e21_V_per_m2": -9.24, "asymmetry": 0.57, "Vzz_axis": "at 60° to its shortest bond (to Te)", "isotope": "91Zr", "quadrupole_coupling_size_MHz": 39.3, "highest_NQR_line_MHz": 11.2}, "Zr3": {"Vzz_1e21_V_per_m2": -7.55, "asymmetry": 0.76, "Vzz_axis": "at 87° to its shortest bond (to Te)", "isotope": "91Zr", "quadrupole_coupling_size_MHz": 32.1, "highest_NQR_line_MHz": 8.84}, "Te": {"Vzz_1e21_V_per_m2": 3.36, "asymmetry": 0.92}}}, "ground_state": {"method": "r²SCAN", "program": "dft", "energy_above_hull_meV_per_atom": 13, "magnetic_order": "none"}, "notes_on_the_results": {"notes": ["At Te, a coarser mesh of k-points may change the gradient by up to a quarter, or by 0.04 × 10²¹ V/m² where it is small.", "Where the asymmetry is near 1, Vzz's sign and axis say little.", "The remaining notes are on the crystal's structure and ground state.", "The crystal lies 13 meV per atom above another structure of this formula, one from the Materials Project in space group I-4."]}, "run_times": {"this_property": ["r²SCAN single point with electric field gradients, 2 runs (32 atoms): 26 s (72 k-points) and 35 s (160 k-points) on 16 vCPUs (AMD EPYC)."]}}